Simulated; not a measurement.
{"layers_of": "CH3C", "formula": "C2H3", "series": "Only the coverage changes.", "face": "Ti₅Si₃(0001)", "about": "Part of a network of reactions for the thermal atomic layer deposition of Ti5Si3 on itself. The slab was cut from the crystal at rev-vdW-DF2's lattice (a = 7.444, c = 5.105 Å), and is 7.7 Å thick, with its lowest 53% of atoms held and Si and Ti outermost. In rev-vdW-DF2 it had the lowest surface energy of 13 endings of 3 low-index faces that aren't polar, each in its smallest cell, at chemical potentials midway between those of the film's equilibria with its two neighbouring solids. It's a magnet in rev-vdW-DF2, with up to 0.3 μB on an atom, and the learned potentials that proposed its structures take no spin. In rev-vdW-DF2's tests of this slab with Cl, CO and an adatom, a finer k-mesh than the energies' moved an energy of adsorption by up to 0.005 eV (0.2%), and more held layers by 0.08 eV (3.8%), where the percentages are of those energies' mean size. The moments lie in the slab's held underside, and the calculated crystal has none. They vary by a few μB a cell with the method and the k-mesh, at little cost in energy. r²SCAN+rVV10 would make the clean slab a stronger magnet, and 10 meV an atom lower than without spin, but that state isn't used.", "method": "Plane-wave PAW DFT in our DFT code. rev-vdW-DF2 made the structures and vibrations, from starts that learned potentials proposed, and r²SCAN+rVV10, optB88-vdW and RPBE are single points on those structures. optB88-vdW is close kin to rev-vdW-DF2, so their agreement shows little. RPBE has no dispersion, so it binds large fragments too weakly, to the slab and to each other. A star marks what is adsorbed. Energies are electronic, with no zero-point energy unless they say so. PET-MAD ran with D3 dispersion. The slab is Ti54Si36, with its lowest 48 atoms held, in a cell of 1.44 nm² by 25 Å, with a dipole correction. Its k-mesh is 2×2 shifted for structures and 3×3 shifted for energies, which are extrapolated from a Gaussian smearing of 0.2 eV. Each energy had a search for lower electronic states. rev-vdW-DF2's also tested for a magnet, and the other methods have spin only where it found one. Each layer is the lowest that was found with every copy whole and touching the slab, and with no atom of the slab over about 1.8 Å from its site. It has to repeat with the cell, so an order that doesn't fit is missed. Copies may not come within bonding distance, of about 1.25 single bonds, except by metal, Si or B atoms, or as bare P. Nothing here tests a layer against breaking up, or against a compound of the film.", "known_errors": ["Against 9 binding energies of H, O and small molecules on Ru, Rh and Ir, derived from measurements, the mean absolute error was 0.33 eV (29% of the mean size) in rev-vdW-DF2, 0.49 (43%) in r²SCAN+rVV10, 0.33 (29%) in optB88-vdW and 0.29 (25%) in RPBE. In rev-vdW-DF2, all of them were too strong. RPBE's error is mostly that of NH₃ and two alkanes, which it binds too weakly or not at all. In rev-vdW-DF2, 7 differences between them of over 0.2 eV (0.61 on average) were 25% off, and 100% had the right sign. So rev-vdW-DF2 missed our pass mark (0.2 eV and 25%, with differences under 50% off and 85% right in sign). Trends between faces are barely tested. No measured case had a halogen, a precursor or a large ligand, or was on Mo or a compound.", "Against the 7 densest layers seen in vacuum on Ru and Rh, the mean absolute error was 0.10 of a layer (17% of the mean size) in rev-vdW-DF2, 0.14 (23%) in r²SCAN+rVV10, 0.10 (17%) in optB88-vdW and 0.08 (14%) in RPBE. Ours end where one more molecule binds by under 30 kT, partly at assumed temperatures, and Cl's and Br's were 56% and 31% too dense in rev-vdW-DF2, though slow sticking may limit the measured ones. Against 2 measured falls of binding with coverage on Ru, the mean absolute error was 0.18 eV (41% of the mean size) in rev-vdW-DF2, 0.15 (34%) in r²SCAN+rVV10, 0.18 (40%) in optB88-vdW and 0.07 (16%) in RPBE. So rev-vdW-DF2 met our pass mark (20% in the layers, and 0.2 eV and 50% in the falls). No measured case was of a large ligand, or on Mo or a compound.", "For 42 random fragments and faces, a search twice as long from another seed differed by 0.010 eV a copy on average over 216 counts (4% of their mean change with coverage), and 0.24 at worst, where no atom of the slab had moved by over 0.8 Å. Where one had, it was 0.037 eV a copy on average over 69 counts (11% of their mean change with coverage), and 0.23 at worst.", "In 54 random cases with no spin in the narrower cells, VASP's r²SCAN+rVV10 gave the changes in a copy's mean energy with coverage within 0.011 eV of this program's on average (2.4% of their mean size), and 0.05 eV at worst."], "search": "At each count the learned potential PET-MAD began 64 to 112 relaxations, of ordered and random arrangements and of changes to the lowest. Another learned potential also ranked the lowest, with short anneals. DFT relaxed up to 4 of each count, and a lower one may exist.", "reaction": "2 CH4(g) → CH3C* + 2.5 H2(g)", "how_to_read": "A further copy's energy is the mean for those added since the row before. Structures have z from the clean slab's highest atom, and leave out H. Distances between copies leave out H. Only the last listed copy vibrates, with everything else still, and it needn't be a typical one.", "clean_face_in_rev-vdW-DF2": {"sides_Å": [[12.89, 0.0], [-6.45, 11.17]], "repeats_of_its_smallest_cell": 3, "work_function_eV": 4.54, "highest_atoms_Å": "Ti 4.30 7.44 -1.13; Ti 4.30 0.00 -1.13; Ti -2.15 3.72 -1.13; Ti 2.15 3.72 -1.13; Ti -4.30 7.44 -1.14; Ti 8.60 0.00 -1.13; Ti 0.00 5.57 -0.20; Ti 6.45 9.29 -0.20; Ti 6.45 1.84 -0.20; Ti 4.82 4.66 -0.20; Ti -1.62 8.38 -0.20; Ti 11.27 0.94 -0.21; Ti 1.63 8.38 -0.20; Ti 1.63 0.94 -0.20; Ti 8.08 4.66 -0.20; Si 0.00 2.87 0.00; Si 6.45 6.60 0.00; Si 0.00 10.32 0.00; Si 2.49 6.01 0.00; Si -3.96 9.73 0.00; Si 8.94 2.28 0.00; Si 3.96 9.73 0.00; Si 3.96 2.28 0.00; Si -2.49 6.01 0.00"}, "layers": [{"copies": 1, "per_nm²": 0.7, "each_further_copy_eV": {"rev-vdW-DF2": 0.68, "r²SCAN+rVV10": 0.83, "optB88-vdW": 0.71, "RPBE": 1.53, "range": "0.85 eV, 91% of their mean size (0.15 eV without RPBE)", "signs": "agree"}, "in_rev-vdW-DF2": {"copies_by_their_bonds": {"C to 1 Si and 3 Ti; C to 1 Ti; H to 1 Ti": 1}, "bonds_to_the_slab_Å": {"C–Si": "2.20", "C–Ti": "1.98 to 2.61", "H–Ti": "2.09"}, "mean_bader_charge_e": -1.23, "work_function_eV": 4.33, "moment_of_the_cell_μB": {"clean": 2.07, "with_it": 2.44}, "largest_move_of_a_slab_atom_Å": 0.34, "the_last_copy's_wavenumbers_cm-1": "133 231 248 349 378 491 957 987 1068 1317 1388 1476 2450 2934 2983", "structure_Å": "C -0.71 7.06 0.94; C -0.27 6.32 2.16"}}, {"copies": 4, "per_nm²": 2.8, "each_further_copy_eV": {"rev-vdW-DF2": 1.03, "r²SCAN+rVV10": 1.17, "optB88-vdW": 1.04, "RPBE": 1.93, "range": "0.90 eV, 70% of their mean size (0.14 eV without RPBE)", "signs": "agree"}, "mean_of_all_copies_eV": {"rev-vdW-DF2": 0.94, "r²SCAN+rVV10": 1.09, "optB88-vdW": 0.96, "RPBE": 1.83}, "in_rev-vdW-DF2": {"copies_by_their_bonds": {"C to 1 Si and 3 Ti; C to 1 Ti; H to 1 Ti": 4}, "bonds_to_the_slab_Å": {"C–Si": "1.81 to 2.15", "C–Ti": "1.99 to 2.61", "H–Ti": "2.09 to 2.12"}, "to_the_nearest_other_copy_Å": "3.51 to 5.66", "mean_bader_charge_e": -1.4, "work_function_eV": 3.74, "moment_of_the_cell_μB": {"clean": 2.07, "with_it": 1.01}, "largest_move_of_a_slab_atom_Å": 0.5, "the_last_copy's_wavenumbers_cm-1": "151 242 264 316 331 662 967 1029 1037 1346 1372 1472 2654 2920 2972", "structure_Å": "C 6.48 4.51 0.96; C 5.61 4.43 2.18; C -0.03 8.35 1.01; C 0.90 8.38 2.19; C 12.89 0.65 0.93; C 13.72 0.57 2.19; C -0.01 4.13 0.45; C -0.03 4.65 1.87"}}, {"copies": 6, "per_nm²": 4.2, "each_further_copy_eV": {"rev-vdW-DF2": 1.7, "r²SCAN+rVV10": 1.83, "optB88-vdW": 1.69, "RPBE": 2.68, "range": "0.99 eV, 50% of their mean size (0.14 eV without RPBE)", "signs": "agree"}, "mean_of_all_copies_eV": {"rev-vdW-DF2": 1.19, "r²SCAN+rVV10": 1.33, "optB88-vdW": 1.2, "RPBE": 2.12}, "in_rev-vdW-DF2": {"copies_by_their_bonds": {"C to 1 Si and 3 Ti; C to 1 Ti; H to 1 Ti": 6}, "bonds_to_the_slab_Å": {"C–Si": "1.80 to 1.94", "C–Ti": "2.01 to 2.50", "H–Ti": "2.10 to 2.14"}, "to_the_nearest_other_copy_Å": "3.44 to 3.45", "mean_bader_charge_e": -1.51, "work_function_eV": 3.51, "moment_of_the_cell_μB": {"clean": 2.07, "with_it": 1.12}, "largest_move_of_a_slab_atom_Å": 0.49, "the_last_copy's_wavenumbers_cm-1": "151 233 261 316 333 672 967 1028 1046 1349 1368 1469 2686 2914 2966", "structure_Å": "C 6.44 4.46 0.98; C 7.31 4.51 2.22; C 0.02 8.18 0.98; C -0.85 8.23 2.22; C 12.89 0.74 0.98; C 12.02 0.80 2.22; C 6.44 7.86 0.42; C 6.47 8.37 1.85; C 0.00 4.13 0.42; C 0.04 4.65 1.84; C 6.45 0.41 0.42; C 6.42 0.93 1.84"}}, {"copies": 8, "per_nm²": 5.6, "each_further_copy_eV": {"rev-vdW-DF2": 1.82, "r²SCAN+rVV10": 2.07, "optB88-vdW": 1.8, "RPBE": 2.8, "range": "1.00 eV, 47% of their mean size (0.27 eV without RPBE)", "signs": "agree"}, "mean_of_all_copies_eV": {"rev-vdW-DF2": 1.35, "r²SCAN+rVV10": 1.52, "optB88-vdW": 1.35, "RPBE": 2.29}, "in_rev-vdW-DF2": {"copies_by_their_bonds": {"C to 1 Si and 3 Ti; C to 1 Ti; H to 1 Ti": 8}, "bonds_to_the_slab_Å": {"C–Si": "1.81 to 1.93", "C–Ti": "2.01 to 2.54", "H–Ti": "2.08 to 2.15"}, "to_the_nearest_other_copy_Å": "3.20 to 3.48", "mean_bader_charge_e": -1.52, "work_function_eV": 3.23, "moment_of_the_cell_μB": {"clean": 2.07, "with_it": 1.06}, "largest_move_of_a_slab_atom_Å": 0.56, "the_last_copy's_wavenumbers_cm-1": "196 227 257 352 392 538 972 997 1079 1328 1386 1485 2473 2919 2976", "structure_Å": "C 6.47 4.48 0.97; C 5.73 4.50 2.29; C 0.01 8.15 0.93; C -0.67 8.26 2.29; C 12.92 0.70 0.96; C 12.07 0.78 2.22; C 3.53 6.66 0.74; C 3.18 7.10 2.14; C 6.47 7.89 0.41; C 6.65 8.42 1.82; C -0.03 4.14 0.41; C 0.06 4.66 1.83; C 6.54 0.38 0.40; C 6.69 0.88 1.82; C 3.55 -0.77 0.74; C 3.18 -0.32 2.13"}}, {"copies": 10, "per_nm²": 6.9, "each_further_copy_eV": {"rev-vdW-DF2": 2.1, "r²SCAN+rVV10": 2.36, "optB88-vdW": 2.08, "RPBE": 3.1, "range": "1.02 eV, 42% of their mean size (0.28 eV without RPBE)", "signs": "agree"}, "mean_of_all_copies_eV": {"rev-vdW-DF2": 1.5, "r²SCAN+rVV10": 1.69, "optB88-vdW": 1.5, "RPBE": 2.45}, "in_rev-vdW-DF2": {"copies_by_their_bonds": {"C to 1 Si and 3 Ti; C to 1 Ti; H to 1 Ti": 8, "C to 1 Si and 3 Ti": 1, "C to 1 Si and 3 Ti; C to 1 Ti": 1}, "bonds_to_the_slab_Å": {"C–Si": "1.83 to 1.93", "C–Ti": "2.04 to 2.58", "H–Ti": "2.04 to 2.13"}, "to_the_nearest_other_copy_Å": "3.13 to 3.48", "mean_bader_charge_e": -1.52, "work_function_eV": 3.09, "moment_of_the_cell_μB": {"clean": 2.07, "with_it": 1.01}, "largest_move_of_a_slab_atom_Å": 0.65, "the_last_copy_is_bonded": "C to 1 Si and 3 Ti; C to 1 Ti; H to 1 Ti", "the_last_copy's_wavenumbers_cm-1": "187 210 318 333 376 547 972 1005 1064 1350 1382 1478 2524 2914 2968", "structure_Å": "C 3.53 6.70 0.76; C 3.13 7.14 2.14; C 9.30 6.64 0.77; C 9.17 6.07 2.16; C 0.03 0.69 1.05; C 0.02 0.67 2.59; C 6.47 4.45 0.91; C 5.81 4.53 2.28; C -2.90 10.39 0.70; C -3.19 10.86 2.10; C 6.46 7.86 0.37; C 6.55 8.40 1.78; C 6.47 0.40 0.39; C 6.68 0.93 1.79; C -0.05 8.13 0.94; C -0.67 8.22 2.32; C 0.06 4.13 0.41; C 0.12 4.70 1.81; C 10.01 2.93 0.75; C 10.14 2.32 2.12"}}, {"copies": 12, "per_nm²": 8.3, "each_further_copy_eV": {"rev-vdW-DF2": 2.35, "r²SCAN+rVV10": 2.61, "optB88-vdW": 2.32, "RPBE": 3.37, "range": "1.05 eV, 39% of their mean size (0.29 eV without RPBE)", "signs": "agree"}, "mean_of_all_copies_eV": {"rev-vdW-DF2": 1.64, "r²SCAN+rVV10": 1.84, "optB88-vdW": 1.64, "RPBE": 2.6}, "in_rev-vdW-DF2": {"copies_by_their_bonds": {"C to 1 Si and 3 Ti; C to 1 Ti; H to 1 Ti": 9, "C to 1 Si and 3 Ti": 3}, "bonds_to_the_slab_Å": {"C–Si": "1.84 to 1.90", "C–Ti": "2.09 to 2.56", "H–Ti": "2.04 to 2.08"}, "to_the_nearest_other_copy_Å": "3.13 to 3.33", "mean_bader_charge_e": -1.52, "work_function_eV": 2.96, "moment_of_the_cell_μB": {"clean": 2.07, "with_it": 1.06}, "largest_move_of_a_slab_atom_Å": 0.65, "the_last_copy_is_bonded": "C to 1 Si and 3 Ti", "the_last_copy's_wavenumbers_cm-1": "214 217 261 310 426 493 937 983 992 1341 1425 1444 2875 2904 2954", "structure_Å": "C 2.88 2.95 0.77; C 2.81 2.38 2.16; C 10.01 2.95 0.77; C 10.08 2.38 2.17; C 0.00 8.10 1.01; C 0.00 8.07 2.57; C 9.33 6.67 0.77; C 9.26 6.10 2.16; C 3.57 6.67 0.77; C 3.64 6.10 2.17; C 0.00 0.65 1.01; C 0.00 0.63 2.57; C 0.00 4.11 0.40; C 0.00 4.68 1.79; C 6.45 7.83 0.40; C 6.44 8.40 1.79; C 6.45 0.39 0.40; C 6.44 0.96 1.79; C 2.88 10.39 0.77; C 2.81 9.82 2.16; C -2.88 10.39 0.77; C -2.81 9.82 2.17; C 6.45 4.38 1.01; C 6.44 4.35 2.57"}}, {"copies": 13, "per_nm²": 9.0, "each_further_copy_eV": {"rev-vdW-DF2": 3.92, "r²SCAN+rVV10": 3.97, "optB88-vdW": 3.82, "RPBE": 4.86, "range": "1.04 eV, 25% of their mean size (0.15 eV without RPBE)", "signs": "agree"}, "mean_of_all_copies_eV": {"rev-vdW-DF2": 1.81, "r²SCAN+rVV10": 2.0, "optB88-vdW": 1.8, "RPBE": 2.78}, "in_rev-vdW-DF2": {"copies_by_their_bonds": {"C to 1 Si and 3 Ti; C to 1 Ti; H to 1 Ti": 4, "C to 1 Si and 2 Ti": 3, "C to 2 Si and 2 Ti": 3, "C to 1 Si and 3 Ti": 1, "C to 1 Si and 3 Ti; C to 1 Ti": 1, "C to 1 Si and 2 Ti; C to 1 Ti; H to 1 Ti": 1}, "bonds_to_the_slab_Å": {"C–Si": "1.81 to 2.10", "C–Ti": "1.97 to 2.59", "H–Ti": "2.04 to 2.10"}, "to_the_nearest_other_copy_Å": "2.59 to 3.30", "mean_bader_charge_e": -1.5, "work_function_eV": 3.43, "moment_of_the_cell_μB": {"clean": 2.07, "with_it": 0.93}, "largest_move_of_a_slab_atom_Å": 0.79, "the_last_copy_is_bonded": "C to 1 Si and 3 Ti; C to 1 Ti; H to 1 Ti", "the_last_copy's_wavenumbers_cm-1": "225 253 348 392 495 543 974 1018 1099 1347 1385 1495 2567 2927 3017", "structure_Å": "C 7.97 2.68 1.29; C 8.26 2.34 2.74; C 0.49 7.14 0.92; C 0.43 7.12 2.46; C -1.64 10.16 0.63; C -1.50 10.63 2.07; C 3.33 5.54 0.46; C 3.57 5.55 1.96; C 5.15 2.74 1.26; C 4.97 2.61 2.75; C -4.72 10.30 1.43; C -4.75 10.43 2.94; C -2.41 4.66 0.73; C -1.86 4.34 2.10; C 6.63 5.46 1.10; C 7.31 5.36 2.42; C -3.11 7.75 0.66; C -3.33 7.61 2.17; C 1.12 3.30 0.68; C 1.57 2.80 2.02; C 5.34 8.18 0.56; C 5.32 8.29 2.08; C 12.67 0.77 0.92; C 11.81 0.81 2.15; C 3.00 10.38 0.57; C 2.37 10.22 1.93"}}, {"copies": 14, "per_nm²": 9.7, "each_further_copy_eV": {"rev-vdW-DF2": 4.4, "r²SCAN+rVV10": 4.58, "optB88-vdW": 4.36, "RPBE": 5.52, "range": "1.16 eV, 25% of their mean size (0.22 eV without RPBE)", "signs": "agree"}, "mean_of_all_copies_eV": {"rev-vdW-DF2": 2.0, "r²SCAN+rVV10": 2.19, "optB88-vdW": 1.99, "RPBE": 2.97}, "in_rev-vdW-DF2": {"copies_by_their_bonds": {"C to 1 Si and 2 Ti": 5, "C to 2 Si and 2 Ti": 3, "C to 1 Si and 3 Ti": 2, "C to 1 Si and 3 Ti; C to 1 Ti; H to 1 Ti": 2, "C to 1 Si and 2 Ti; C to 1 Ti; H to 1 Ti": 1, "C to 1 Si and 1 Ti": 1}, "bonds_to_the_slab_Å": {"C–Si": "1.81 to 1.98", "C–Ti": "1.96 to 2.64", "H–Ti": "2.05 to 2.08"}, "to_the_nearest_other_copy_Å": "2.58 to 3.18", "mean_bader_charge_e": -1.44, "work_function_eV": 3.46, "moment_of_the_cell_μB": {"clean": 2.07, "with_it": 1.01}, "largest_move_of_a_slab_atom_Å": 0.69, "the_last_copy_is_bonded": "C to 1 Si and 1 Ti", "the_last_copy's_wavenumbers_cm-1": "192 276 319 389 397 452 928 985 1116 1330 1411 1419 2908 2947 2969", "structure_Å": "C 5.37 2.69 1.26; C 5.31 2.70 2.76; C -2.55 4.63 0.57; C -2.70 4.27 2.02; C 3.01 10.42 0.59; C 2.42 10.07 1.93; C 6.79 5.45 1.27; C 6.91 5.55 2.78; C 12.72 0.97 0.99; C 11.85 0.82 2.19; C -1.63 10.19 0.61; C -1.48 10.50 2.09; C -3.10 7.76 0.65; C -3.43 7.51 2.12; C 0.38 4.06 1.25; C 0.40 4.08 2.75; C 3.42 5.50 0.42; C 3.70 5.32 1.89; C 2.42 2.52 0.85; C 2.40 2.11 2.31; C 5.30 8.18 0.66; C 5.04 8.23 2.16; C -4.75 10.23 1.37; C -4.88 10.19 2.89; C 0.51 7.25 0.81; C 0.29 7.23 2.34; C 7.96 1.98 1.26; C 8.26 1.81 2.72"}}], "denser_layers": "With 15 copies PET-MAD's relaxations left no such layer: two copies came within bonding distance (32 starts). DFT didn't try that count. Beyond 13 in the cell further copies bind over 3.5 eV more weakly than a lone one in rev-vdW-DF2, so those rows are forced packings. A real layer may saturate well before that.", "lower_structures": ["In rev-vdW-DF2, with 14 in the cell, a start in which two copies came within bonding distance ended 1.54 eV a cell lower, so that layer is at best metastable."], "whether_the_methods_agree_on_further_copies": {"margin_eV": 0.05, "on_each_member's_sign": {"agree": 8, "disagree": 0}, "on_each_pair's_order": {"agree": 28, "disagree": 0}}, "doubts": ["Some of these results are doubtful; see the notes after them."], "notes_on_the_results": {"doubts": ["The layer of 1 has no spin in r²SCAN+rVV10, which would make the slab a stronger magnet. Its energy includes rev-vdW-DF2's change with spin less the clean slab's, of -0.02 eV.", "The layer of 1 had the program's warning on its electronic state: unconfirmed state.", "The layer of 4 has no spin in r²SCAN+rVV10, which would make the slab a stronger magnet. Its energy includes rev-vdW-DF2's change with spin less the clean slab's, of 0.00 eV.", "The layer of 4 had the program's warning on its electronic state: unconfirmed state.", "The layer of 6 has no spin in r²SCAN+rVV10, which would make the slab a stronger magnet. Its energy includes rev-vdW-DF2's change with spin less the clean slab's, of 0.00 eV.", "The layer of 8 has no spin in r²SCAN+rVV10, which would make the slab a stronger magnet. Its energy includes rev-vdW-DF2's change with spin less the clean slab's, of -0.01 eV.", "The layer of 8 had the program's warning on its electronic state: unconfirmed state.", "The layer of 10 has no spin in r²SCAN+rVV10, which would make the slab a stronger magnet. Its energy includes rev-vdW-DF2's change with spin less the clean slab's, of 0.00 eV.", "The layer of 10 had the program's warning on its electronic state: unconfirmed state.", "The layer of 12 has no spin in r²SCAN+rVV10, which would make the slab a stronger magnet. Its energy includes rev-vdW-DF2's change with spin less the clean slab's, of 0.00 eV.", "The layer of 12 had the program's warning on its electronic state: unconfirmed state.", "The layer of 13 has no spin in r²SCAN+rVV10, which would make the slab a stronger magnet. Its energy includes rev-vdW-DF2's change with spin less the clean slab's, of 0.00 eV.", "The layer of 13 had the program's warning on its electronic state: unconfirmed state.", "The layer of 14 has no spin in r²SCAN+rVV10, which would make the slab a stronger magnet. Its energy includes rev-vdW-DF2's change with spin less the clean slab's, of 0.00 eV.", "The layer of 14 had the program's warning on its electronic state: unconfirmed state."]}, "run_times": ["a search for a fragment's layers with the learned potential PET-MAD (170 atoms): 4,564 s on 16 vCPUs (AMD EPYC).", "anneals by molecular dynamics, and relaxations with a learned potential, and not DFT, 8 runs (95 to 160 atoms): 93 to 133 s each on one shared H100.", "relaxations with a learned potential, and not DFT, 8 runs (95 to 160 atoms): 1 to 3 s each on one shared H100.", "rev-vdW-DF2 relaxation of a slab in our DFT code, 33 runs (90 to 160 atoms): 328 to 2,557 s each on 16 vCPUs (AMD EPYC, Intel Xeon).", "rev-vdW-DF2 single point on a slab in our DFT code, with a search for lower electronic states, 12 runs (90 to 160 atoms): 38 to 9,352 s each on 16 vCPUs (AMD EPYC, Intel Xeon).", "r²SCAN+rVV10 single point on a slab in our DFT code, with a search for lower electronic states, 9 runs (90 to 160 atoms): 242 to 527 s each on 16 vCPUs (AMD EPYC, Intel Xeon).", "optB88-vdW single point on a slab in our DFT code, with a search for lower electronic states, 2 runs (90 to 95 atoms): 889 to 1,596 s each on 16 vCPUs (AMD EPYC).", "RPBE single point on a slab in our DFT code, with a search for lower electronic states, 2 runs (90 to 95 atoms): 1,175 to 1,569 s each on 16 vCPUs (AMD EPYC, Intel Xeon).", "rev-vdW-DF2 force constants of an adsorbate by finite differences in our DFT code, 8 runs (95 to 160 atoms): 1,094 to 3,252 s each on 16 vCPUs (AMD EPYC, Intel Xeon).", "rev-vdW-DF2 single point on a slab in our DFT code, with a search for lower electronic states, 7 runs (110 to 160 atoms): 593 to 1,548 s each on 32 vCPUs (AMD EPYC, Intel Xeon).", "optB88-vdW single point on a slab in our DFT code, with a search for lower electronic states, 7 runs (110 to 160 atoms): 363 to 1,296 s each on 32 vCPUs (AMD EPYC, Intel Xeon).", "RPBE single point on a slab in our DFT code, with a search for lower electronic states, 7 runs (110 to 160 atoms): 577 to 3,864 s each on 32 vCPUs (AMD EPYC, Intel Xeon)."]}